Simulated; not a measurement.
{"formula": "Mn2Ni3Ga", "space_group": "P-3m1", "property": "electric field gradients and quadrupole couplings", "method": {"name": "r²SCAN", "program": "our DFT code", "known_error": "In our tests on 74 crystals, none a known magnet or with a U, 83 quadrupole couplings lay typically 10% from the measured ones, but small ones can be far off, and in four salts with nearly degenerate d orbitals Fe's Mössbauer splittings were mostly 1.6 to 3 times too large."}, "notes": ["The gradients are for atoms at rest. Vzz is the tensor's principal value of largest size. A coupling is the size of eQVzz/h, for the isotope's tabulated quadrupole moment Q (Stone, IAEA, INDC(NDS)-0833, 2021). A site's number counts its element's sites in the structure's order.", "The gradients are those of the magnetic state, whose order, uneven filling of the orbitals or slight distortion can give a site a gradient or an asymmetry that the structure's symmetry forbids. Where it makes a site's atoms differ, the largest is given. An NQR line leaves out the hyperfine field of that order, which would split it.", "The remaining notes are on the crystal's structure and ground state.", "r²SCAN can give a metal moments that are too large, or that the real one lacks, and can choose the wrong order.", "r²SCAN's large moments on Mn made several metals' volumes over 5% too large in our tests."], "caution": "Some of these results are doubtful; see the notes after them.", "structure": {"cell": {"a": 4.092, "c": 5.036}, "sites": [["Mn", "2d", "1/3", "2/3", 0.1721], ["Ni", "1a", 0, 0, 0], ["Ni", "2d", "1/3", "2/3", 0.6726], ["Ga", "1b", 0, 0, 0.5]], "relaxed_in": "r²SCAN", "starting_structure": "a calculated one from the Alexandria database"}, "values": {"sites": {"Mn": {"Vzz_1e21_V_per_m2": -0.05, "asymmetry": 0.0, "isotope": "55Mn", "quadrupole_coupling_size_MHz": 0.383, "highest_NQR_line_MHz": 0.115}, "Ni1": {"Vzz_1e21_V_per_m2": 0.73, "asymmetry": 0.0, "isotope": "61Ni", "quadrupole_coupling_size_MHz": 2.87, "highest_NQR_line_MHz": 1.44}, "Ni2": {"Vzz_1e21_V_per_m2": 0.02}, "Ga": {"Vzz_1e21_V_per_m2": 0.78, "asymmetry": 0.0, "Vzz_axis": "along c (towards a neighbouring Ni)", "isotope": "69Ga", "quadrupole_coupling_size_MHz": 3.22, "highest_NQR_line_MHz": 1.61}}}, "ground_state": {"method": "r²SCAN", "program": "our DFT code", "energy_above_hull_meV_per_atom": 21, "magnetic_order": "ferromagnetic"}, "notes_on_the_results": {"notes": ["By Löwdin's projections, Ga's p orbital along the axis of Vzz holds 0.99 electrons, and the two across it 1.01 each on average. These counts move charge from anions to cations, so they compare only between sites with like neighbours, and to about 0.03 electron. In our tests an imbalance of under 0.2 electron followed the gradient poorly.", "The gradient at Ni1 and Ni2 is less sure than the known error says. In our repeats of gradients over 0.3 × 10²¹ V/m² that passed our other checks, our DFT code's and VASP's sizes differed by over a quarter at 17 of 48 sites of Ni and 12 of 44 of Ir, against 4% of all others.", "At Mn, Ni1 and Ni2, a coarser mesh of k-points may change the gradient by up to a quarter, or by 0.04 × 10²¹ V/m² where it is small.", "At Ni2 the asymmetry comes out as 0.00, and 61Ni's coupling and highest NQR line as 0.074 and 0.037 MHz. Only Vzz is given as a value, and it shows only that the gradient is near zero, since in a metal so small a one may be mostly the k-mesh's noise."]}, "run_times": {"this_property": ["Our DFT code, r²SCAN single point with electric field gradients, 2 runs (6 atoms, spin-polarised): 23 s (3,159 k-points) and 37 s (6,174 k-points) on 16 vCPUs (AMD EPYC).", "Our DFT code, r²SCAN single point (6 atoms, 1,152 k-points, spin-polarised): 1.9 min on 4 vCPUs (Intel Xeon).", "Together these used 23 vCPU-minutes."]}}